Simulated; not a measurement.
{"formula": "MgCd3Se4", "space_group": "P-43m", "property": "point defect", "of": {"defect": "Se vacancy"}, "method": {"name": "HSE06 supercell at one k-point, with the atoms held where r²SCAN+rVV10 left them after a search in PBEsol, and corrected for its size", "program": "VASP 6.6.1, with our DFT code for the band gap and the permittivities, and pydefect 0.10.1 for the correction", "known_error": "Seven anion vacancies' levels were 0.5 eV from measured ones on average."}, "notes": ["Charges from +2 to −2 were calculated, in a supercell of 48 atoms whose images lie 10.5 Å apart. There, at one mean-value k-point, away from Γ, VASP relaxed 13 defect structures with PBEsol, and then, with r²SCAN+rVV10, the best at each charge that the defect held. A relaxation stops, often at its first step in the second functional, once it is predicted to gain under 4 meV more in the first or 8 meV in the second, and that gain is counted. One that runs out of steps may have up to 50 meV left. The size correction (after Kumagai and Oba) uses a static permittivity of 8.8.", "The remaining notes are on the crystal's structure and ground state.", "The gap in r²SCAN+rVV10 is typically 20 to 30% too narrow, by our tests."], "structure": {"cell": {"a": 6.057}, "sites": [["Mg", "1a", 0, 0, 0], ["Cd", "3c", 0, 0.5, 0.5], ["Se", "4e", 0.2446, 0.2446, 0.2446]], "relaxed_in": "r²SCAN+rVV10", "starting_structure": "a calculated one from the Open Quantum Materials Database"}, "values": {"host_band_gap_eV": 2.04, "stable_charges": [2, 0], "transition_levels": [{"charges": "+2/0", "above_valence_band_eV": 1.35, "below_conduction_band_eV": 0.68}]}, "ground_state": {"method": "r²SCAN+rVV10", "program": "our DFT code", "energy_above_hull_meV_per_atom": 8, "magnetic_order": "none"}, "notes_on_the_results": {"notes": ["VASP then ran HSE06 on four of the defect's structures and on the perfect cell, with the atoms held. Those are the states that were stable in r²SCAN or might become so, and the hybrid hasn't tested any other charge. The valence-band top is the perfect cell's highest level, moved by r²SCAN's step from its k-point to the true top, and the gap of 2.0 eV is HSE06's by our DFT code.", "As the Fermi level rises through the gap, the defect's charge goes from +2 to 0. (+2/0) lies 1.35 eV above the valence-band top and 0.68 eV below the conduction-band bottom. It takes more than one electron at once (negative U), and there the charge +1 lies 0.51 eV higher. No negative state was found to be stable in the gap.", "Counting from the valence-band top, the study from r²SCAN+rVV10's energies, in the same gap, has (+2/0) at 1.11 eV.", "At a charge of +2, its nearest Mg (at first 2.57 Å away) moves about 0.65 Å outwards, and its 3 nearest Cd (at first 2.64 Å away) move about 0.65 Å outwards. At a charge of 0, its nearest Mg (at first 2.57 Å away) moves about 0.5 Å outwards, and its 3 nearest Cd (at first 2.64 Å away) move about 0.65 Å inwards."]}, "run_times": {"this_property": ["Our DFT code, r²SCAN single point, 2 runs (8 atoms): 5 s (54 k-points) and 8 s (256 k-points) on 4 vCPUs.", "Our DFT code, r²SCAN single point with band energies, 3 runs (8 atoms): from 3 s (54 k-points, bands at 2 k-points) to 10 s (5×5×5 k-mesh, bands at 4 k-points) on 4 vCPUs, summing to 23 s.", "Our DFT code, HSE06 single point (8 atoms, 54 k-points): 14 s on 16 vCPUs (AMD EPYC).", "Our DFT code, r²SCAN DFPT Γ-point phonons, permittivity and Born charges with their ground state (8 atoms, 5×5×5 k-mesh, further k-points of its own for the field's response): 40 s on 16 vCPUs (AMD EPYC).", "pydefect, finite-size charge corrections, 17 runs: 2 to 4 s each on 4 vCPUs, summing to 45 s.", "Its runs, timed or not, include those on the perfect crystal, and the semilocal search for the defect's structures."]}}